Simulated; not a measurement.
{"formula": "Sr2ZnS3", "space_group": "Pnma", "property": "point defect", "of": {"defect": "interstitial Sr"}, "method": {"name": "HSE06 supercell at one k-point, with the atoms held where r²SCAN left them after a search in PBEsol, and corrected for its size", "program": "VASP 6.6.1, with our DFT code for the band gap and the permittivities, and pydefect 0.10.1 for the correction"}, "notes": ["Charges from +2 to 0 were calculated, in a supercell of 96 atoms whose images lie 11.8 Å apart. There, at one mean-value k-point, away from Γ, VASP relaxed seven defect structures with PBEsol, and then, with r²SCAN, the best at each charge that the defect held. A relaxation stops, often at its first step in the second functional, once it is predicted to gain under 4 meV more in the first or 8 meV in the second, and that gain is counted. One that runs out of steps may have up to 50 meV left. The size correction (after Kumagai and Oba) uses a static permittivity of 11.5 to 12.2 by axis.", "Only its likeliest places were calculated, so a lower one may have been missed. Only the nearest neighbours are listed, so longer bonds may be left out.", "The remaining notes are on the crystal's structure and ground state.", "The gap in r²SCAN is typically 20 to 30% too narrow, by our tests."], "caution": "Some of these results are doubtful; see the notes after them.", "values": {"host_band_gap_eV": 3.38, "stable_charges": [2, 1, 0], "further_charges_may_be_stable": true, "transition_levels": [{"charges": "+2/+1", "above_valence_band_eV": null, "below_conduction_band_eV": null}, {"charges": "+1/0", "above_valence_band_eV": null, "below_conduction_band_eV": null}]}, "structure": {"cell": {"a": 8.481, "b": 4.072, "c": 16.438}, "sites": [["Sr", "4c", 0.0804, 0.25, 0.2149], ["Sr", "4c", 0.2424, 0.25, 0.9579], ["Zn", "4c", 0.128, 0.25, 0.6338], ["S", "4c", 0.0061, 0.25, 0.4006], ["S", "4c", 0.1812, 0.25, 0.7737], ["S", "4c", 0.3737, 0.25, 0.5719]], "relaxed_in": "r²SCAN", "starting_structure": "a calculated one from the Materials Project"}, "ground_state": {"method": "r²SCAN", "program": "our DFT code", "energy_above_hull_meV_per_atom": 36, "magnetic_order": "none"}, "notes_on_the_results": {"notes": ["VASP then ran HSE06 on three of the defect's structures and on the perfect cell, with the atoms held. Those are the states that were stable in r²SCAN or might become so, and the hybrid hasn't tested any other charge. The valence-band top is the perfect cell's highest level, moved by r²SCAN's step from its k-point to the true top, and the gap of 3.4 eV is HSE06's by our DFT code.", "A carrier is widely spread in the hybrid. In so small a cell its exchange with itself and the size correction then make its level too deep, so that isn't settled.", "As the Fermi level rises through the gap, the defect's charge goes from +2 to +1, then 0. (+2/+1) isn't settled, and came out 3.11 eV above the valence-band top and 0.27 eV below the conduction-band bottom. (+1/0) isn't settled, and came out 3.36 eV above the valence-band top and 0.02 eV below the conduction-band bottom. No negative state was found to be stable in the gap.", "Counting from the valence-band top, the study from r²SCAN's energies, in the same gap, has (+2/+1) not settled; (+1/0) not settled. Not all of that study's levels are settled.", "At a charge of +2, it has 6 S at 2.86 to 3.19 Å and 3 Sr at 3.05 to 3.14 Å. At a charge of +1, with one unpaired electron and 42% of the atoms' spin on four Zn and two Sr, it has 6 S at 2.86 to 3.21 Å and 3 Sr at 3.05 to 3.14 Å. At a charge of 0, it has 6 S at 2.86 to 3.23 Å and 3 Sr at 3.06 to 3.15 Å.", "At a charge of +1 and 0 a carrier has a wide orbital, which in so small a cell gains up to 0.06 eV too much by exchange with itself, so it may be bound that much less. At a charge of +1 the structure wasn't relaxed in the hybrid, and may spread the electron too far in so polar a crystal, so its level may be deeper.", "No run was made at a negative charge, since the search stops where PBEsol shows no level of the defect's own for more electrons, so such a state isn't ruled out.", "HSE06 often makes so wide a gap too narrow, by a few tenths of an eV or, in the widest, by over 2 eV, so levels may lie further from one edge or both than is given, and one just inside the true gap may be missed."], "on_the_method": {"known_error": "This sort of defect wasn't checked systematically, but donors' levels deeper than 0.1 eV were 0.3 eV from measured ones on average, and anion vacancies' 0.5 eV."}}, "run_times": {"this_property": ["Our DFT code, r²SCAN single point (24 atoms, 16 k-points): 11 s on 4 vCPUs (AMD EPYC 9R45).", "Our DFT code, HSE06 single point (24 atoms, 24 k-points): 1.8 min on 32 vCPUs (AMD EPYC).", "Our DFT code, r²SCAN single point with band energies (24 atoms, 32 k-points, bands at 4 k-points): 33 s on 4 vCPUs (AMD EPYC).", "Our DFT code, r²SCAN DFPT Γ-point phonons, permittivity and Born charges with their ground state (24 atoms, 30 k-points, further k-points of its own for the field's response): 2.3 min on 16 vCPUs (AMD EPYC).", "pydefect, finite-size charge corrections, 16 runs: 2 to 6 s each on 4 vCPUs, summing to 47 s.", "Its runs, timed or not, include those on the perfect crystal, and the semilocal search for the defect's structures."]}}